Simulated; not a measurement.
{"formula": "K2Al2Sb3", "space_group": "P2_1/c", "property": "effective masses", "method": {"name": "r²SCAN+rVV10 without spin–orbit coupling or phonons, as the bare bands' conductivity masses, averaged over each edge's carriers at 300 K", "program": "The DFT code and BoltzTraP2 26.3.1", "known_error": "In our tests against HSE06 with spin–orbit coupling, r²SCAN's mean masses were 8% off for the electrons of 12 semiconductors and 13% off for the holes of nine, which were mostly too light."}, "notes": ["A carrier's mass is the harmonic mean over directions.", "The distance to the next band is the least at one k-point, among the states within 0.1 eV of the edge.", "Spin–orbit coupling on its heavy atoms can change the masses markedly.", "Values are capped at 50 mₑ. A heavier mass is only rough, and the interpolation's noise can make it far too light.", "Coordinates of k are in the reciprocal axes of the conventional cell.", "The remaining notes are on the crystal's structure and ground state.", "Without spin–orbit coupling, a narrow gap in r²SCAN+rVV10 of a compound of Sb, Te, Hg or Tl can be too wide as well as too narrow."], "caution": "Some of these results are doubtful; see the notes after them.", "structure": {"cell": {"a": 14.762, "b": 7.232, "c": 16.541, "beta": 90.58}, "sites": [["K", "4e", 0.0574, 0.0534, 0.1017], ["K", "4e", 0.1504, 0.5449, 0.019], ["K", "4e", 0.3598, 0.0293, 0.0084], ["K", "4e", 0.4253, 0.5336, 0.1086], ["Al", "4e", 0.0946, 0.738, 0.2618], ["Al", "4e", 0.187, 0.2184, 0.328], ["Al", "4e", 0.3157, 0.7344, 0.3225], ["Al", "4e", 0.4057, 0.2118, 0.2695], ["Sb", "4e", 0.0246, 0.0428, 0.3334], ["Sb", "4e", 0.1712, 0.5572, 0.3891], ["Sb", "4e", 0.2473, 0.6748, 0.6749], ["Sb", "4e", 0.2527, 0.2242, 0.1776], ["Sb", "4e", 0.3358, 0.0514, 0.4026], ["Sb", "4e", 0.4718, 0.5375, 0.3246]], "relaxed_in": "r²SCAN+rVV10", "starting_structure": "a measured one from the Crystallography Open Database"}, "values": {"electron_mass_mₑ": 0.46, "electron_masses_by_direction_mₑ": {"along b": 0.19, "at 2° from the normal to the bc plane": 0.93, "at 2° from c": 7.9}, "electron_density_of_states_mass_mₑ": 1.2, "effective_density_of_conduction_states_at_300_K_per_cm3": 3.2e+19, "conduction_bottom_at": "zone-boundary point k = (0, 0.5, 0)", "distance_to_the_next_conduction_band_eV": 0.0, "hole_mass_mₑ": 0.54, "hole_masses_by_direction_mₑ": {"along b": 0.22, "along a": 0.9, "along c": "over 50"}, "hole_density_of_states_mass_mₑ": 1.7, "effective_density_of_valence_states_at_300_K_per_cm3": 5.4e+19, "valence_top_at": "Γ", "distance_to_the_next_valence_band_eV": 0.0}, "ground_state": {"method": "r²SCAN+rVV10", "program": "dft", "energy_above_hull_meV_per_atom": 0, "magnetic_order": "none"}, "notes_on_the_results": {"notes": ["Two bands meet at the conduction bottom, to within 5 meV.", "Holes, whose edge lies at Γ: 0.22 mₑ along b, 0.90 along a and over 110 along c, with a harmonic mean of 0.54. Their density-of-states mass, with all bands and valleys, is 1.66 mₑ. Two bands meet at the edge, to within 5 meV.", "With spin–orbit coupling the valence top is at a point near k = (0.08, 0, −0.5), so the holes' masses may differ from these."]}, "run_times": {"this_property": ["r²SCAN+rVV10 single point with band energies, 7 runs (56 atoms, 6 k-points): from 12 s (bands at 2 k-points) to 6.9 min (bands at 252 k-points) on 16 vCPUs, summing to 26 min.", "BoltzTraP2, band interpolation and Boltzmann transport (56 atoms, 12 bands, 596 irreducible k-points): 10 s on 4 vCPUs (AMD EPYC).", "Together these used 6.9 vCPU-hours."]}}